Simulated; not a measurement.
{"formula": "Sc6PtGa5", "space_group": "Cmmm", "property": "orbital make-up of the electronic states", "method": {"name": "r²SCAN, with Löwdin's projections of the states", "program": "our DFT code", "known_error": "In our tests on 61 crystals, our DFT code and VASP agreed within 0.05 eV on a centre and 1 point on a share nine times in ten, but another choice of orbitals often changes a share by 10 to 60% of itself, and typically moves a centre by 0.1 eV, or by 0.3 for an early metal's d and 0.7 for a metal's p."}, "notes": ["Our DFT code projects the states on free atoms' orbitals, made orthogonal by Löwdin's method, and our own script averages over energy, so counts and shares are approximate.", "A shell's centre is the mean energy of the middle 80% of its filled states, over all its element's atoms, and its marks are the means around their 10% and 90% points. Its count includes its share of the bonds, so a formally empty shell has one too.", "Energies are from the Fermi level, and states are counted down to −12 eV, or −17 for Sc 3d, Ga 4s and Ga 4p. A shell may have gaps between its marks, so its centre is a mean and needn't be a level. Weight in a distant band can pull a mark far out, and the centre too.", "Densities of states are of both spins, and are converged to about 5%, except beside narrow peaks and in dips. Those at the Fermi level are averaged over about 0.1 eV, so beside a steep edge they take in its tail.", "The rest of the states lies in shells that aren't named, such as most elements' outer s, or in no orbital, as between the atoms. Most metals' empty p shells aren't projected on, so their neighbours' counts and shares take in part of that weight.", "The d shell of Sc is wide enough to take in part of the neighbours' states, so its weight in the filled states and at the Fermi level can be too high.", "These states are calculated without spin–orbit coupling, which would split Pt 5d."], "structure": {"cell": {"a": 4.701, "b": 14.088, "c": 6.718}, "sites": [["Sc", "4k", 0, 0, 0.2491], ["Sc", "8n", 0, 0.3353, 0.2474], ["Pt", "2b", 0.5, 0, 0], ["Ga", "2c", 0.5, 0, 0.5], ["Ga", "4i", 0, 0.1661, 0], ["Ga", "4j", 0, 0.1694, 0.5]], "relaxed_in": "r²SCAN", "starting_structure": "a calculated one from the Alexandria database"}, "values": {"filled_shells": {"Sc 3d": {"electrons_per_atom": 1.9, "centre_eV": -2.3, "lower_mark_eV": -5.9, "upper_mark_eV": -0.4}, "Pt 5d": {"electrons_per_atom": 8.9, "centre_eV": -3.91, "lower_mark_eV": -4.4, "upper_mark_eV": -2.6}, "Ga 4s": {"electrons_per_atom": 1.2, "centre_eV": -6.87, "lower_mark_eV": -8.6, "upper_mark_eV": -3.3}, "Ga 4p": {"electrons_per_atom": 2.4, "centre_eV": -2.82, "lower_mark_eV": -6.3, "upper_mark_eV": -0.9}}, "states_at_the_fermi_level_per_eV_per_atom": 0.48, "mean_states_per_eV_per_atom_in_ranges_from_the_fermi_level": {"−1.5 to 0 eV": 0.43, "−0.3 to 0 eV": 0.43, "0 to 0.3 eV": 0.79, "0 to 1.5 eV": 1.16}, "shares_at_the_fermi_level_percent": {"Sc 3d": 63, "Ga 4p": 18, "Pt 5d": 11, "Ga 4s": 4, "the rest": 5}, "states_at_the_fermi_level_per_eV_per_atom_of_its_element": {"Sc 3d": 0.6, "Pt 5d": 0.61, "Ga 4s": 0.049, "Ga 4p": 0.21}}, "ground_state": {"method": "r²SCAN", "program": "our DFT code", "energy_above_hull_meV_per_atom": 62, "magnetic_order": "none"}, "notes_on_the_results": {"notes": ["Within 1.5 eV of the Fermi level the density of states, per eV and atom and averaged over about 0.1 eV, is highest (1.42) at +0.70 eV. Within 1.5 eV of the Fermi level it is lowest (0.35) at −0.50 eV."]}, "run_times": {"this_property": ["Our DFT code, r²SCAN single point with density of states (12 atoms, 384 k-points, 2,250-point k-mesh for the density of states): 56 s on 16 vCPUs (AMD EPYC)."]}}